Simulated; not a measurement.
{"material": "amorphous In₇₄Hf₂₆ oxide", "family": "amorphous oxide semiconductors", "design": {"base": "In", "second": "Hf", "second_percent": 26, "third": null, "third_percent": 0, "fourth": null, "fourth_percent": 0}, "nominal_atomic_percent": {"Hf": 9.89, "In": 28.14, "O": 61.98}, "method": "The learned potential PET-MAD-S 1.6 cooled 6 melts of about 100 atoms (starting temperature 3900 to 4500 K) at 85 to 290 K/ps, with its pressure corrected to DFT's, to 45% of their starting temperature, and then to 300 K in a few ps. r²SCAN+rVV10 then relaxed each glass's atoms and volume at 0 K. Springs kept the hot anions from pairing. So fast a quench leaves more disorder than a real glass has, and the composition may really crystallise or unmix. VASP then calculated the cells in r²SCAN+rVV10 at one k-point, without spin. A cell counts as relaxed if no force is over 0.15 eV/Å. A learned potential proposes how the ions follow a strain or a field, and directions in which it slides are pinned. That can leave one cell's modulus a fifth too high. The moduli are Voigt's averages, an upper bound. Neighbours are counted within 1.32 times the cation's usual distance to its three nearest anions, and their means are over the cations. The mean bond length averages each kind of bond's median. The formation energy is from the elements' crystals and molecules, whose runs had their own cutoff and k-meshes, with no correction. The electrons' responses are plain r²SCAN's. ε∞ is from our DFT code, by perturbation theory on a 3×3×3 mesh, with the cells as VASP had relaxed them. The ions' part of κ is VASP's, with Born charges from a finite field at one k-point. The spectrum is VASP's, of independent electrons on a 3×3×3 mesh, with the empty bands raised by HSE06's shift. Tauc's line is fitted where α is 30,000 to 200,000 per cm, and no gap is given where it ends well below the cells' lowest transitions. The index is at 633 nm, from our DFT code's ε∞, with that spectrum's dispersion.", "check_against_measurements": {"summary": "Against measurements on dense films and bulk glasses of oxides and oxynitrides, this method's mean error, and its root-mean-square error in a change, were: density 1% low and 5% (45 cases); Young's modulus 18% low and 21% (29 cases); index 1% high and 3% (34 cases); dielectric constant κ 3% low and 37% (76 cases); Tauc gap 13% low and 23% (31 cases, and 1 with no value). Over amorphous materials of all sorts, they were 1% high and 2% for 50 bond lengths, and 1% high and 13% for 53 coordination numbers. No formation energy or thermal conductivity was compared. Those cases had ε∞ from VASP's finite field at one k-point, so the index and κ with our DFT code's ε∞ haven't been compared with measurements.", "properties": {"density": {"bar": "met", "least_change_taken_as_resolved": "12%"}, "Young's modulus": {"bar": "missed, with an error in a change of 21% (23% among films), against a bar of 11% and 64% for predicting no change", "least_change_taken_as_resolved": "26%"}, "refractive index": {"bar": "missed, with an error in a change of 4.1% among films, against a bar of 3.5% and 19% for predicting no change", "least_change_taken_as_resolved": "7%"}, "dielectric constant κ": {"bar": "missed, with an error in a change of 37% (45% among films), against a bar of 15% and 90% for predicting no change", "least_change_taken_as_resolved": "57%"}, "mean bond length": {"bar": "missed, with an error in a change of 2.7% among films, against a bar of 2% and 22% for predicting no change", "least_change_taken_as_resolved": "4%"}, "mean coordination number": {"bar": "missed, with an error in a change of 13% (15% among films), against a bar of 10% and 69% for predicting no change", "least_change_taken_as_resolved": "17%"}}}, "density_g_per_cm3": {"mean": 7.633, "standard_error": 0.055, "cells": 5}, "youngs_modulus_gpa": {"mean": 116.946, "standard_error": 4.919, "cells": 5}, "refractive_index": {"mean": 2.146, "standard_error": 0.009, "cells": 3}, "static_dielectric_constant": {"mean": 18.424, "standard_error": 0.232, "cells": 3}, "mean_coordination": {"mean": 5.778, "standard_error": 0.079, "cells": 5}, "mean_bond_length_angstrom": {"mean": 2.142, "standard_error": 0.005, "cells": 5}, "formation_energy_ev_per_atom": {"mean": -2.336, "standard_error": 0.009, "cells": 5}, "reuss_lower_bound_on_youngs_modulus_gpa": 104.765, "neighbours": {"Hf": {"O": {"number": 6.408, "median_distance_angstrom": 2.109}}, "In": {"O": {"number": 5.557, "median_distance_angstrom": 2.155}}, "O": {"Hf": {"number": 1.019, "median_distance_angstrom": 2.109}, "In": {"number": 2.526, "median_distance_angstrom": 2.155}}}, "notes_on_the_results": {"remarks": ["1 of the 6 melts showed Bragg peaks at first, and ended amorphous only when cooled again, faster.", "Cell 3 gave no relaxation. The relaxation stalled.", "HSE06's highest filled and lowest empty levels at Γ, which may be a defect's, lie 2.85, 2.86, 2.87 eV apart in the cells. It puts the six levels on each side of the gap 1.08 eV further apart, on average, than r²SCAN does.", "No Tauc gap is given, since the fitted line ends below the cells' lowest transitions.", "The cells' own indices are 2.141, 2.164, 2.132, and those cells' mean density is 7.597 g/cm³."]}, "run_times": ["r²SCAN response to a field in our DFT code, 3 runs (100 atoms): 33 to 38 s each on one H100."]}